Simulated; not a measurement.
{"material": "AgMg(110) on CaF₂(111) (fluorite structure)", "family": "metal films on oxides and halides", "design": {"metal": "AgMg(110)", "substrate": "CaF2(111)"}, "interface": "AgMg(110) on CaF₂(111) (fluorite structure)", "metal_structure": "caesium chloride", "model": "A clean film on a clean face, at 0 K. It is strained to a common cell with at least six of its atoms to a layer, and never to a smaller one or a multiple of that, even where the two lattices match, so it usually meets the face at many different sites. The work of adhesion is the work to part them, or twice the metal's surface energy if that is less. The contact angle follows from it by the Young–Dupré equation.", "method": "r²SCAN+rVV10 with PAW at 450 eV, in the DFT code. The learned potential PET-MAD searched for the face's reconstruction and the film's placing, and DFT relaxed the lowest that it found, with the ceramic's lower half held and the film's outer layers rigid. There is no dipole correction. Each material's crystal and surface energy, and an insulator's band edges, were calculated once beforehand, and aren't among this design's timed runs.", "check_against_measurements": {"summary": "The work of adhesion was compared with published wetting, mostly read at second hand (Harding 1970, Ogino 1973, Li 1992, Gladkikh 2015, and others). Nearly all is of liquid drops, whose works were divided by 0.78, the median ratio of the liquids' measured tensions to the calculated surface energies. On 46 pairs, changes were 0.73 J/m² off, against 0.84 for predicting none, but changes of substrate alone were no better than predicting none, and Fe, Co and Ni on silica came out about 1 J/m² too low. So the least change is supported only for a change of metal. A single contact angle, fitted to all pairs, does better, at 0.60. Pairs that reacted in the laboratory were left out, though some are allowed here, such as Ti on MgO. The angle was not scored, and the height and the barrier are unchecked. Three pairs that were found later, on Y₂O₃ and BaTiO₃, were missed by 0.4 to 0.6 J/m², and leave those figures nearly as they are. Only 16 of the listed crystals were compared, so the rest are unchecked, as are films of Sb, Bi and compounds.", "properties": {"work of adhesion": {"bar": "missed, with an error in a change of 0.73 J/m² where at most 0.45 was allowed, and 73% of signs right where 80% were needed", "least_change_taken_as_resolved": "0.8 J/m²"}}, "failed": {"a work of adhesion's change between two substrates": "an error in a change of 0.68 J/m², against a bar of 0.45 and 0.60 for predicting no change"}}, "warnings": ["The film is perfectly ordered, and none of its elements is let gather at a face. Its contact angle is only formal."], "work_of_adhesion_J_per_m2": 0.5, "work_to_part_J_per_m2": 0.5, "work_to_part_before_sides_relax_J_per_m2": 0.78, "work_to_part_by_PET_MAD_J_per_m2": 0.66, "given_back_as_sides_relax_J_per_m2": {"film": 0.04, "ceramic": 0.24}, "contact_angle_degrees": 123, "metal_surface_energy_J_per_m2": 1.09, "ceramic_surface_energy_mean_of_both_faces_J_per_m2": 0.6, "first_layer_above_highest_ceramic_atom_angstrom": 2.09, "first_layer_to_nearest_ceramic_atom": {"Ag–F": {"least_angstrom": 3.19, "mean_angstrom": 3.27, "film_atoms": 4, "film_atoms_near_the_least": 4, "near_means_within_angstrom": 0.35}, "Ag–Ca": {"least_angstrom": 3.38, "mean_angstrom": 3.56, "film_atoms": 4, "film_atoms_near_the_least": 3, "near_means_within_angstrom": 0.35}, "Mg–F": {"least_angstrom": 2.06, "mean_angstrom": 2.1, "film_atoms": 4, "film_atoms_near_the_least": 4, "near_means_within_angstrom": 0.35}, "Mg–Ca": {"least_angstrom": 3.42, "mean_angstrom": 3.5, "film_atoms": 4, "film_atoms_near_the_least": 4, "near_means_within_angstrom": 0.35}}, "in_the_top_angstrom_of_a_cell_of_the_bare_face": "1 F and 1 Ca", "area_angstrom2": 63.5, "film_principal_strains": [0.0297, 0.0089], "angle_as_laid_between_film_shortest_in_plane_bond_and_face_shortest_repeat_degrees": 25.3, "k_mesh": [4, 3, 1], "electron_barrier_with_HSE06_edges_eV": 2.3, "ceramic_HSE06_gap_on_its_mesh_eV": 9.53, "barrier_range_over_the_middle_atoms_eV": 0.54, "barrier_definition": "The bulk's HSE06 conduction edge, lined up on the electrostatic potential at the slab's middle atoms, less the slab's r²SCAN+rVV10 Fermi level. The range is the span of those atoms' line-ups. That span is between single sites of a thin, relaxed slab, and isn't the mean's error. In 173 test designs the innermost atoms alone moved the mean by at most about 0.25 eV.", "bulk_HSE06_and_r2SCAN_edges_seconds_on_16_CPUs": 4, "crystals": ["AgMg is indexed in Pm-3m, with a = 3.288 Å, as DFT relaxed it. It started from the Crystallography Open Database's entry 1509456, which PET-MAD relaxed first."], "structure_relaxed_by_PET_MAD": {"cell_angstrom": [[5.745, 3.317, 0.0], [-7.66, 6.633, 0.0], [0.0, 0.0, 28.287]], "elements": ["F", "F", "F", "F", "F", "Ca", "Ca", "Ca", "Ca", "Ca", "F", "F", "F", "F", "F", "F", "F", "F", "F", "F", "Ca", "Ca", "Ca", "Ca", "Ca", "F", "F", "F", "F", "F", "F", "F", "F", "F", "F", "Ca", "Ca", "Ca", "Ca", "Ca", "F", "F", "F", "F", "F", "Mg", "Mg", "Mg", "Mg", "Ag", "Ag", "Ag", "Ag", "Mg", "Mg", "Mg", "Mg", "Ag", "Ag", "Ag", "Ag", "Mg", "Mg", "Mg", "Mg", "Ag", "Ag", "Ag", "Ag", "Mg", "Mg", "Mg", "Mg", "Ag", "Ag", "Ag", "Ag"], "positions_angstrom": [[-5.74, 5.528, 5.5], [1.919, 5.528, 5.5], [-1.91, 5.528, 5.5], [-3.825, 8.845, 5.5], [0.004, 2.212, 5.5], [-1.914, 7.737, 6.313], [0.001, 4.42, 6.313], [-3.828, 4.42, 6.313], [-5.743, 7.737, 6.313], [3.831, 4.42, 6.313], [-3.827, 6.633, 7.116], [-1.912, 3.316, 7.116], [0.002, 6.633, 7.116], [-7.657, 6.633, 7.116], [1.917, 3.316, 7.116], [-1.914, 7.739, 8.659], [0.001, 4.422, 8.659], [-3.829, 4.422, 8.659], [-5.744, 7.739, 8.659], [3.83, 4.422, 8.659], [-3.83, 6.633, 9.454], [-1.915, 3.317, 9.454], [0.0, 6.633, 9.454], [0.0, 0.0, 9.454], [1.915, 3.317, 9.454], [-5.756, 5.491, 10.34], [1.933, 5.59, 10.378], [-1.866, 5.512, 10.37], [3.822, 2.201, 10.297], [-0.036, 2.219, 10.34], [-3.777, 6.654, 11.836], [-1.924, 3.382, 12.113], [0.04, 6.564, 12.105], [-2.004, 9.899, 11.887], [1.965, 3.366, 11.817], [-5.805, 5.58, 12.595], [1.937, 5.467, 12.703], [-1.978, 5.577, 12.683], [3.784, 2.191, 12.649], [0.024, 2.136, 12.597], [-1.861, 7.689, 13.672], [0.525, 3.939, 13.879], [-3.988, 4.974, 13.814], [-5.758, 7.733, 13.259], [3.824, 4.468, 13.668], [3.828, 4.781, 15.706], [1.471, 8.924, 15.717], [6.638, 6.631, 15.747], [4.197, 10.768, 15.7], [6.537, 3.703, 16.02], [4.037, 7.789, 16.083], [9.174, 5.213, 16.099], [1.141, 6.119, 16.107], [4.991, 2.819, 18.171], [2.586, 6.956, 18.244], [7.824, 4.467, 18.296], [5.442, 8.622, 18.255], [5.215, 5.715, 18.012], [2.803, 9.861, 18.034], [8.093, 7.364, 18.038], [-0.043, 8.207, 18.006], [3.76, 4.905, 20.462], [1.366, 9.051, 20.462], [6.632, 6.564, 20.462], [4.239, 10.71, 20.462], [6.393, 3.662, 20.462], [3.999, 7.807, 20.462], [9.265, 5.32, 20.462], [1.127, 6.149, 20.462], [4.957, 2.832, 22.787], [2.563, 6.978, 22.787], [7.829, 4.491, 22.787], [5.436, 8.637, 22.787], [5.196, 5.734, 22.787], [2.802, 9.88, 22.787], [8.068, 7.393, 22.787], [-0.07, 8.222, 22.787]]}, "structure_relaxed_by_DFT": {"cell_angstrom": [[5.745, 3.317, 0.0], [-7.66, 6.633, 0.0], [0.0, 0.0, 28.287]], "elements": ["F", "F", "F", "F", "F", "Ca", "Ca", "Ca", "Ca", "Ca", "F", "F", "F", "F", "F", "F", "F", "F", "F", "F", "Ca", "Ca", "Ca", "Ca", "Ca", "F", "F", "F", "F", "F", "F", "F", "F", "F", "F", "Ca", "Ca", "Ca", "Ca", "Ca", "F", "F", "F", "F", "F", "Mg", "Mg", "Mg", "Mg", "Ag", "Ag", "Ag", "Ag", "Mg", "Mg", "Mg", "Mg", "Ag", "Ag", "Ag", "Ag", "Mg", "Mg", "Mg", "Mg", "Ag", "Ag", "Ag", "Ag", "Mg", "Mg", "Mg", "Mg", "Ag", "Ag", "Ag", "Ag"], "positions_angstrom": [[-5.74, 5.528, 5.5], [1.919, 5.528, 5.5], [-1.91, 5.528, 5.5], [-3.825, 8.845, 5.5], [0.004, 2.212, 5.5], [-1.914, 7.737, 6.313], [0.001, 4.42, 6.313], [-3.828, 4.42, 6.313], [-5.743, 7.737, 6.313], [3.831, 4.42, 6.313], [-3.827, 6.633, 7.116], [-1.912, 3.316, 7.116], [0.002, 6.633, 7.116], [-7.657, 6.633, 7.116], [1.917, 3.316, 7.116], [-1.914, 7.739, 8.659], [0.001, 4.422, 8.659], [-3.829, 4.422, 8.659], [-5.744, 7.739, 8.659], [3.83, 4.422, 8.659], [-3.83, 6.633, 9.454], [-1.915, 3.317, 9.454], [0.0, 6.633, 9.454], [0.0, 0.0, 9.454], [1.915, 3.317, 9.454], [-5.752, 5.511, 10.263], [1.924, 5.589, 10.283], [-1.882, 5.51, 10.272], [3.808, 2.194, 10.222], [-0.012, 2.212, 10.257], [-3.733, 6.645, 11.76], [-1.929, 3.372, 11.909], [0.014, 6.557, 11.903], [-2.042, 9.881, 11.778], [1.986, 3.421, 11.743], [-5.823, 5.559, 12.534], [1.913, 5.521, 12.681], [-1.962, 5.54, 12.649], [3.778, 2.191, 12.636], [-0.003, 2.137, 12.53], [-1.842, 7.687, 13.525], [0.441, 3.996, 13.704], [-3.984, 4.826, 13.613], [-5.78, 7.724, 12.96], [3.827, 4.51, 13.546], [3.835, 4.767, 15.622], [1.483, 8.889, 15.582], [6.603, 6.685, 15.622], [4.166, 10.807, 15.604], [6.58, 3.733, 15.923], [4.03, 7.818, 16.008], [9.126, 5.198, 15.978], [1.147, 6.134, 16.044], [4.982, 2.828, 18.075], [2.597, 6.96, 18.183], [7.826, 4.478, 18.235], [5.434, 8.643, 18.194], [5.221, 5.735, 17.962], [2.789, 9.879, 17.995], [8.079, 7.368, 17.999], [-0.038, 8.217, 17.963], [3.771, 4.899, 20.403], [1.377, 9.045, 20.403], [6.643, 6.558, 20.403], [4.249, 10.704, 20.403], [6.404, 3.656, 20.403], [4.01, 7.801, 20.403], [9.276, 5.314, 20.403], [1.138, 6.143, 20.403], [4.968, 2.826, 22.727], [2.574, 6.972, 22.727], [7.84, 4.485, 22.727], [5.446, 8.631, 22.727], [5.207, 5.728, 22.727], [2.813, 9.874, 22.727], [8.079, 7.387, 22.727], [-0.059, 8.216, 22.727]]}, "notes_on_the_results": {"warnings": ["The ceramic's top, from which the height is taken, is at its highest F, and 0.32 Å above the bare face's. Of the atoms in its outer 1 Å, 4 of 5 F have risen by 0.14 to 0.33 Å, 1 of 5 Ca has risen by 0.10 Å and 1 of 5 F has sunk by 0.42 Å. The rest have kept their heights within 0.1 Å."]}, "run_times": ["search of a film's placings with PET-MAD (77 atoms): 59 s on 16 vCPUs (AMD EPYC).", "r²SCAN+rVV10 relaxation of a slab, 5 runs (32 to 77 atoms): 39 to 479 s each on 16 vCPUs (AMD EPYC, Intel Xeon).", "r²SCAN+rVV10 levels of a slab (77 atoms): 53 s on 16 vCPUs (AMD EPYC)."]}